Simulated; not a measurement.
{"fragment": "CH3N(CH2)CH3", "formula": "C3H8N", "face": "RhAl(110)", "about": "Part of a network of reactions for the thermal atomic layer deposition of RhAl on itself. The slab was cut from the crystal at rev-vdW-DF2's lattice (a = 2.990 Å), and is 6.4 Å thick, with its lowest 50% of atoms held and Al and Rh outermost. In rev-vdW-DF2 it had the lowest surface energy of 8 endings of 5 low-index faces that aren't polar, each in its smallest cell, at chemical potentials midway between those of the film's equilibria with its two neighbouring solids. In rev-vdW-DF2's tests of this slab with Cl, CO and an adatom, a finer k-mesh than the energies' moved an energy of adsorption by up to 0.04 eV (2.3%), a wider cell (where the site was the same) by 0.009 eV (0.5%), and more held layers by 0.06 eV (3.7%), where the percentages are of those energies' mean size.", "method": "Plane-wave PAW DFT. rev-vdW-DF2 made the structures and vibrations, from starts that learned potentials proposed, and r²SCAN+rVV10, optB88-vdW and RPBE are single points on those structures. optB88-vdW is close kin to rev-vdW-DF2, so their agreement shows little, and RPBE has no dispersion, so it binds large fragments too weakly. A star marks what is adsorbed. Each fragment is alone in its cell on a clean face, where a film that grows is crowded and rough. Energies are electronic, with no zero-point energy unless they say so. The slab is Al32Rh32, with its lowest 32 atoms held, in a cell of 1.01 nm² by 25 Å, with a dipole correction. Its k-mesh is 2×2 shifted for structures and 3×3 for energies, which are extrapolated from a Gaussian smearing of 0.2 eV. Each energy had a search for lower electronic states. rev-vdW-DF2's also tested for a magnet, and the other methods have spin only where it found one. Free molecules and solids were relaxed in rev-vdW-DF2 too, in cells and meshes of their own, and each method has one cutoff for them and the slab. Atoms count as bonded within 1.22 times the sum of their covalent radii plus 0.1 Å, and hollows of different stacking aren't told apart. Wavenumbers are with the slab held still, so by the reduced mass the stretch of a bond to one of its atoms is too low, by up to about half where that atom is much the lighter.", "search": "The learned potential PET-MAD relaxed 112 starts, which were made by docking it at random sites. It then tried 64 changes to the lowest. Another learned potential relaxed 144 more starts. DFT relaxed 4 of the proposed structures.", "known_errors": ["Against 9 binding energies of H, O and small molecules on Ru, Rh and Ir, derived from measurements, the mean absolute error was 0.33 eV (29% of the mean size) in rev-vdW-DF2, 0.49 (43%) in r²SCAN+rVV10, 0.33 (29%) in optB88-vdW and 0.29 (25%) in RPBE. In rev-vdW-DF2, all of them were too strong. RPBE's error is mostly that of NH₃ and two alkanes, which it binds too weakly or not at all. In rev-vdW-DF2, 7 differences between them of over 0.2 eV (0.61 on average) were 25% off, and 100% had the right sign. So rev-vdW-DF2 missed our pass mark (0.2 eV and 25%, with differences under 50% off and 85% right in sign). Trends between faces are barely tested. No measured case had a halogen, a precursor or a large ligand, or was on Mo or a compound.", "A random 75 early fragments were searched again, about three times as hard and from another seed. In rev-vdW-DF2 that found a state over 0.1 eV lower (3% of a mean formation energy) in 6 of them, by at most 0.8 eV. The larger ones among them had had about 50 to 65 starts on PET-MAD, where later ones have 112."], "formation_energy_eV": {"reaction": "3 CH4(g) + NH3(g) → CH3N(CH2)CH3* + 3.5 H2(g)", "rev-vdW-DF2": 2.08, "r²SCAN+rVV10": 2.33, "optB88-vdW": 2.03, "RPBE": 3.64, "range": "1.61 eV, 64% of their mean size (0.30 eV without RPBE)", "signs": "agree"}, "in_rev-vdW-DF2": {"bonded": "C to 1 Rh; N to 1 Al", "bonds_to_the_slab_Å": {"C1–Rh(s)": [2.17], "N4–Al(s)": [2.07]}, "own_bonds_Å": {"C1–N4": 1.51, "N4–C5": 1.48, "N4–C9": 1.48}, "bader_charge_e": -0.37, "bader_charges_e": {"C1": 0.07, "N4": -1.13, "C5": 0.29, "C9": 0.29}, "work_function_eV": {"clean": 5.05, "with_it": 4.08}, "d_band_centre_of_the_bonded_atoms_when_clean_eV": -1.61, "largest_move_of_a_slab_atom_Å": 0.22, "poses_and_their_eV_above_it_on_the_structures_mesh": [["C to 1 Rh; N to 1 Al", 0.0], ["C to 1 Rh; N to 1 Rh", 0.31], ["C to 1 Rh", 0.34]], "structure_Å": "C1 0.00 0.00 1.99; H2 0.55 -0.77 2.55; H3 0.29 0.98 2.40; N4 -1.48 -0.19 2.22; C5 -1.75 -1.49 2.87; H6 -1.31 -1.51 3.88; H7 -1.30 -2.30 2.26; H8 -2.83 -1.66 2.93; C9 -2.07 0.89 3.04; H10 -3.15 0.73 3.12; H11 -1.61 0.89 4.04; H12 -1.90 1.86 2.55; Rh(s) 0.61 -0.24 -0.07; Al(s) -2.00 -0.19 0.21"}, "run_times": ["a search for a fragment's poses with the learned potential PET-MAD (76 atoms): 334 s on 16 vCPUs (Intel Xeon).", "relaxations with a learned potential, and not DFT (76 atoms): 15 s on one shared H100.", "rev-vdW-DF2 relaxation of a slab, 5 runs (64 to 76 atoms): 21 to 312 s each on 16 vCPUs (AMD EPYC, Intel Xeon).", "rev-vdW-DF2 single point on a slab, with a search for lower electronic states, 3 runs (64 to 76 atoms): 12 to 254 s each on 16 vCPUs (AMD EPYC).", "r²SCAN+rVV10 single point on a slab, with a search for lower electronic states, 2 runs (64 to 76 atoms): 72 to 84 s each on 16 vCPUs (AMD EPYC).", "optB88-vdW single point on a slab, with a search for lower electronic states, 2 runs (64 to 76 atoms): 21 to 47 s each on 16 vCPUs (AMD EPYC, Intel Xeon).", "RPBE single point on a slab, with a search for lower electronic states, 2 runs (64 to 76 atoms): 18 to 37 s each on 16 vCPUs (AMD EPYC, Intel Xeon).", "rev-vdW-DF2 force constants of an adsorbate by finite differences in the DFT code, 2 runs (76 atoms): 316 to 369 s each on 16 vCPUs (AMD EPYC)."]}